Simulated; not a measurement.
{"formula": "WMo2Te4Se2", "space_group": "P3m1", "property": "second-order optical susceptibility", "method": {"name": "r²SCAN perturbation theory to third order, for the electrons at low frequency with the ions held, on the structure from r²SCAN+rVV10", "program": "The DFT code, with our own scripts for the figures over directions", "known_error": "The error of these figures isn't known, since our tests against measurement counted no such run."}, "notes": ["The response has local fields but no excitons, and keeps r²SCAN's own gap, which is about 1.0 eV on its k-mesh, though a mesh can miss the band edges.", "The values leave out spin–orbit coupling.", "The remaining notes are on the crystal's structure and ground state.", "Without spin–orbit coupling, a narrow gap in r²SCAN+rVV10 of a compound of Sb, Te, Hg or Tl can be too wide as well as too narrow."], "caution": "Some of these results are doubtful; see the notes after them.", "structure": {"cell": {"a": 3.451, "c": 21.477}, "sites": [["W", "1a", 0, 0, 0], ["Mo", "1a", 0, 0, 0.348], ["Mo", "1b", "1/3", "2/3", 0.6826], ["Te", "1a", 0, 0, 0.5974], ["Te", "1a", 0, 0, 0.7677], ["Te", "1b", "1/3", "2/3", 0.2629], ["Te", "1b", "1/3", "2/3", 0.4332], ["Se", "1b", "1/3", "2/3", 0.0752], ["Se", "1b", "1/3", "2/3", 0.9248]], "relaxed_in": "r²SCAN+rVV10", "starting_structure": "a calculated one from the Alexandria database"}, "values": {"powder_d_pm_per_V": null, "largest_d_with_pump_and_harmonic_polarised_alike_pm_per_V": null}, "ground_state": {"method": "r²SCAN+rVV10", "program": "dft", "energy_above_hull_meV_per_atom": 42, "magnetic_order": "none"}, "notes_on_the_results": {"notes": ["This run failed a check, so its figures are only in these notes, as calculated, and aren't given as values. In r²SCAN+rVV10 the least direct gap is only 0.60 eV, under our limit of 0.7 eV, below which a response of third order depends strongly on the gap, and may not be converged.", "d = χ⁽²⁾/2 in pm/V, with x along a and z along c: d₃₃ = +26.1, d₂₂ = −21.5, d₃₁ = −5.40, and symmetry gives the rest.", "Kurtz and Perry's root mean square over orientations, as for a powder, is 18.4 pm/V. With the pump and its harmonic polarised alike, d reaches 26.1 pm/V, along c.", "The electrons' refractive index at low frequency is 4.152 for light polarised across c and 2.561 along it. Miller's ratio, the powder's d over the cube of the mean susceptibility of 12.7, is 0.009 pm/V. The run bounds its own numerical error at 0.01 pm/V in an entry of d.", "The remaining notes are on the crystal's structure and ground state.", "In a separate calculation of its elastic constants at 0 K, a strain lowered the structure's energy, so it came out mechanically unstable. These values are for it undistorted."]}, "run_times": {"this_property": ["r²SCAN DFPT Raman tensors and χ⁽²⁾ with their ground state (9 atoms, 98 k-points, 675-point k-mesh for the density and further k-points of its own for the field's response): 16 min on 16 vCPUs (Intel Xeon)."]}}